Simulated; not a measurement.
{"formula": "RbPbPdF6", "space_group": "Imma", "property": "effective masses", "method": {"name": "r²SCAN without spin–orbit coupling or phonons, as the bare bands' conductivity masses, averaged over each edge's carriers at 300 K", "program": "The DFT code and BoltzTraP2 26.3.1", "known_error": "We have no test on magnets, whose masses depend strongly on the functional."}, "notes": ["A carrier's mass is the harmonic mean over directions.", "The distance to the next band is the least at one k-point, among the states within 0.1 eV of the edge.", "Spin–orbit coupling on its heavy atoms can change the masses markedly.", "The moments are held in their order, which a real crystal may have lost at 300 K. Another order, even of nearly the same energy, can halve or double a heavy mass.", "Values are capped at 50 mₑ. A heavier mass is only rough, and the interpolation's noise can make it far too light.", "The remaining notes are on the crystal's structure and ground state.", "r²SCAN can choose the wrong magnetic order, or give one to a crystal that really has none."], "caution": "Some of these results are doubtful; see the notes after them.", "structure": {"cell": {"a": 7.856, "b": 8, "c": 10.213}, "sites": [["Rb", "4e", 0, 0.25, 0.6605], ["Pb", "4c", 0.25, 0.25, 0.25], ["Pd", "4a", 0, 0, 0], ["F", "4e", 0, 0.25, 0.0755], ["F", "4e", 0, 0.25, 0.3844], ["F", "16j", 0.1753, 0.0361, 0.8667]], "relaxed_in": "r²SCAN", "starting_structure": "a calculated one from the Alexandria database"}, "values": {"electron_mass_mₑ": 2.4, "electron_masses_by_direction_mₑ": {"along c": 1.3, "along a": 2.1, "along b": "over 50"}, "electron_density_of_states_mass_mₑ": 3.7, "effective_density_of_conduction_states_at_300_K_per_cm3": 1.8e+20, "distance_to_the_next_conduction_band_of_its_spin_eV": 0.04, "hole_mass_mₑ": 2.1, "hole_masses_by_direction_mₑ": {"along b": 0.83, "along c": 6.2, "along a": 11}, "hole_density_of_states_mass_mₑ": 3.2, "effective_density_of_valence_states_at_300_K_per_cm3": 1.4e+20, "distance_to_the_next_valence_band_of_its_spin_eV": 0.0}, "ground_state": {"method": "r²SCAN", "program": "dft", "energy_above_hull_meV_per_atom": 37, "magnetic_order": "antiferromagnetic"}, "notes_on_the_results": {"notes": ["Electrons: 1.27 mₑ along c, 2.11 along a and 82 along b, with a harmonic mean of 2.36. Their density-of-states mass, with all bands and valleys, is 3.68 mₑ. At the edge's own wavevector, the next band of its spin lies 0.35 eV higher. Among the states within 0.1 eV of the edge, that vertical distance falls to about 0.04 eV.", "The gap of these bands, 1.34 eV, is well under HSE06's, 3.03, so their edges may be other states than the real ones, or have other shapes.", "The magnetic cell is twice as large as the crystal's primitive cell. That folds the bands, so the next band can be the same one, brought from another wavevector.", "The remaining notes are on the crystal's structure and ground state.", "Without a U, the gap in r²SCAN of a compound with moments on an open d shell can be several times too narrow."]}, "run_times": {"this_property": ["r²SCAN single point with band energies, 8 runs (36 atoms, 72 k-points, spin-polarised): from 21 s (bands at 1 k-point) to 3.1 min (bands at 160 k-points) on 16 vCPUs, summing to 16 min.", "BoltzTraP2, band interpolation and Boltzmann transport (36 atoms, 16 bands, 399 irreducible k-points): 6 s on 4 vCPUs (Intel Xeon).", "Together these used 4.2 vCPU-hours."]}}